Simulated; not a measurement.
{"title": "Surface group's replacement, on amorphous InGaZnO₄ with 6.9 OH per nm²: NH₃ replaces a surface OH with NH₂, releasing H₂O", "sort": "surface group's replacement", "process": "Steps of this sort occur in a surface's treatment before or during atomic layer deposition. These molecules and this surface are one of many combinations that were calculated for comparison, and need not be a working process.", "equation": "OH* + NH₃ → NH₂* + H₂O", "notation": "A star marks what is bound to the surface.", "surface": "amorphous InGaZnO₄ with 6.9 OH per nm²", "molecules": ["NH₃, ammonia", "H₂O, water"], "series": [{"series": "on several surfaces: NH₃ replaces a surface OH with NH₂, releasing H₂O", "what_changes": "the surface", "here": "amorphous InGaZnO₄ with 6.9 OH per nm²"}, {"series": "on amorphous InGaZnO₄ with 6.9 OH per nm²: HY replaces a surface OH with Y, releasing H₂O", "what_changes": "the molecule HY", "here": "NH₃"}], "method": {"slab": "The slab was cut from a glass that the learned potential PET-MAD-S 1.6 quenched from the melt, and that r²SCAN+rVV10 relaxed to zero stress. Its lower part is held, and carries three split water molecules. That potential placed the water, and annealed the slab, and r²SCAN+rVV10 then chose among several forms. This is one patch of 1.2 nm² of one glass, whose sites differ from each other and from other patches'. For this record DFT relaxed all but the 49 held atoms of the slab's 105 (Ga₁₂In₁₂Zn₁₂H₁₄O₅₅), in a periodic cell of 10.83 by 10.76 Å at 88° (1.16 nm²) that is 27.5 Å high. Any DFT that went into making the slab beforehand, as for its lattice constants, was done in our DFT code, another plane-wave PAW code.", "dft": "Plane-wave PAW DFT in VASP 6.6.1, with a cutoff of 500 eV, the Γ point alone, Gaussian smearing of 0.01 eV and a dipole correction. Each gas is one molecule in a box, at the same cutoff. The PAW datasets are VASP's Ga_d, H_GW, In_d, N_GW_new, O_GW_new and Zn_GW, whose projectors are applied in real space on slabs. Structures were converged on r²SCAN+rVV10's own forces, to 0.03 eV/Å unless a doubt says otherwise, by our optimiser, in which a learned potential only chooses the next point. Each energy is then a single point from a fresh start, with its total moment held at a whole number. Where a closed shell on a slab had orbitals that polarise easily, or a narrow gap, a start with opposed moments was tried too, and a triplet if that won, if the gap was narrow or, in r²SCAN+rVV10, if one atom had filled and empty levels close together. A molecule with a small gap was tried at other total moments. Other methods began from r²SCAN+rVV10's moments, and on a slab kept an open shell's total. The lowest state is given, and that search can miss a lower one. The values in HSE06-D3(BJ), rev-vdW-DF2 and RPBE are such single points on r²SCAN+rVV10's structures, and not those methods' own minima or saddles. RPBE has no dispersion term, so can put a state that dispersion binds, as it does a large adsorbed molecule, far too high. Short launches in RPBE start each run, seed its spins, and print the charges of r²SCAN+rVV10's orbitals, which they then hold still. Their energies and forces, of which VASP can warn, aren't used.", "search": "Paths were searched with the potential PET-MAD (PET-MAD-S 1.6, learned from r²SCAN without spin), with D3(BJ) added. From 6 choices of reacting atoms it relaxed 207 poses with the bonds half made, tried to climb from 29 of them to saddles, and drove the bonds from 20 other starts, and found 27 paths, repeats included. The choices were of these sorts: in place of an OH bonded to one Ga, with the molecule's hydrogen going straight to the OH; in place of an OH bonded to one Ga, with the molecule's proton passed on by an OH bonded to one Ga; at a Ga atom bonded to four O, beside an OH bonded to one Ga, with the molecule's hydrogen going straight to the OH; at a Zn atom bonded to four O, beside an OH bonded to one Ga, with the molecule's hydrogen going straight to the OH. A second learned potential made 154 further searches for saddles and relaxed 200 poses of the adsorbed gas. 6 of the lowest paths were then tried in DFT. The record gives one that runs downhill from the gas if there is one, and otherwise the lowest, preferring those without side reactions. Each saddle has a negative curvature in DFT, and was followed down on both sides. A lower path, or another reaction altogether, may exist. Any barrier between the gas and the path's start wasn't searched for in DFT.", "zero_point_terms": "They are harmonic, from the vibrations of 10 atoms at and around the reacting bonds, with all the others held. Each is for r²SCAN+rVV10's own states, and needn't suit a method whose value is between others. DFT's are from central differences of 0.03 Å, which soften the turning of an X–H, so that a free H₂'s or HF's reads up to about 200i cm⁻¹. "}, "known_errors": ["This sort of step hasn't been checked against measurements. Where 17 of our saddles' energies from the gas were set against experiments, mostly for small molecules on silicon and metals, r²SCAN+rVV10 was off by 0.38 eV on average (70% of their mean size), and too low in 16. On the same structures the error was 0.30 eV (55%) in rev-vdW-DF2, 0.28 eV (51%) in RPBE. These checks, and any counts of repeated searches, are from calculations in our DFT code, another code. On our DFT code's structures for 81 cases, VASP's barriers and energies differed from that code's by a mean 0.016 eV in r²SCAN+rVV10 (1.4% of their mean size), by 0.009 eV or less in HSE06-D3(BJ) and RPBE (under 1%), and by 0.031 eV in rev-vdW-DF2 (3%). In the 38 quickest of 64 cases that were repeated whole, r²SCAN+rVV10's values differed by a median 0.013 eV (1%). But three of those searches ended with another path or site, and had values up to fourfold, or 1.5 eV, apart.", "In 97 random steps of this kind, searched with one potential, a second search with twice the tries found a path more than 0.1 eV lower, or one with no barrier, in 16, where barriers averaged 0.9 eV. Three slower ones hadn't ended, and neither search can find a mechanism that wasn't among its routes.", "In our DFT code, a finer k-mesh moved barriers and reaction energies by under 0.01 eV on average (under 1%), and by 0.17 eV at most.", "Energies are electronic ones, extrapolated to no smearing, with no zero-point, thermal or entropy terms and no spin–orbit coupling. They hold for this slab and coverage, and the slab's size wasn't varied for this case."], "doubts": ["Some of these results are doubtful; see the notes after them."], "reacting_bonds": {"site_and_mechanism": "in place of an OH bonded to one Ga, with the molecule's hydrogen going straight to the OH", "bonds_to_form": ["H107–O66", "Ga81–N106"], "bonds_to_break": ["N106–H107"], "bonds_free_to_break_or_stay": ["Ga81–O66"]}, "outcome": "Two saddles were found on the path. The path's largest rise is from the adsorbed complex to the products apart.", "values": [{"quantity": "barrier", "definition": "The energy of saddle 2 less that of the adsorbed complex. It's the path's largest rise from a minimum to a later saddle. The path itself starts 0.45 eV above the latter, and no barrier between those two was calculated.", "eV": {"r²SCAN+rVV10": 0.76, "HSE06-D3(BJ)": 0.83, "rev-vdW-DF2": 0.77, "RPBE": 0.98}, "agreement": "The slab's 3 methods with dispersion span 0.07 eV, or 9% of r²SCAN+rVV10's value.", "zero_point_term_to_add_eV": {"r²SCAN+rVV10": 0.0}}, {"quantity": "saddle's energy from the gas", "definition": "The energy of saddle 2 less that of the reactants apart. It's negative where the saddle lies below the gas's level.", "eV": {"r²SCAN+rVV10": -0.3, "HSE06-D3(BJ)": -0.12, "rev-vdW-DF2": -0.16, "RPBE": 0.56}, "agreement": "The slab's 3 methods with dispersion agree on the sign, and span 0.18 eV, or 60% of r²SCAN+rVV10's value. RPBE, without dispersion, has the opposite sign to r²SCAN+rVV10.", "zero_point_term_to_add_eV": {"r²SCAN+rVV10": 0.12}}, {"quantity": "reverse barrier", "definition": "The energy of saddle 2 less that of the path's end. It's the largest such rise on the way back from the path's end.", "eV": {"r²SCAN+rVV10": 0.55, "HSE06-D3(BJ)": 0.63, "rev-vdW-DF2": 0.54, "RPBE": 0.63}, "agreement": "The slab's 3 methods with dispersion span 0.09 eV, or 16% of r²SCAN+rVV10's value.", "zero_point_term_to_add_eV": {"r²SCAN+rVV10": 0.03}}, {"quantity": "largest rise", "definition": "Each method's own largest rise from one state to a later one, between the reactants and the products, among the states that it calculated. In r²SCAN+rVV10 it's from the adsorbed complex to the products apart.", "eV": {"r²SCAN+rVV10": 1.36, "HSE06-D3(BJ)": 1.2, "rev-vdW-DF2": 1.2, "RPBE": 0.98}, "agreement": "The slab's 3 methods with dispersion span 0.16 eV, or 12% of r²SCAN+rVV10's value.", "zero_point_term_to_add_eV": {"r²SCAN+rVV10": -0.16}}, {"quantity": "adsorption energy", "definition": "The energy of the adsorbed complex less that of the reactants apart. It's negative where the gas binds, before it reacts. Places near the reacting sites were searched, and DFT also began from the lowest pose of a separate search over the whole face.", "eV": {"r²SCAN+rVV10": -1.06, "HSE06-D3(BJ)": -0.95, "rev-vdW-DF2": -0.94, "RPBE": -0.42}, "agreement": "The slab's 3 methods with dispersion agree on the sign, and span 0.12 eV, or 11% of r²SCAN+rVV10's value. RPBE, without dispersion, has the same sign as r²SCAN+rVV10.", "zero_point_term_to_add_eV": {"r²SCAN+rVV10": 0.12}}, {"quantity": "reaction energy", "definition": "The energy of the products apart less that of the reactants apart. It's negative where the step releases energy. The surface after was relaxed from this path's end, and may not be in its lowest form.", "eV": {"r²SCAN+rVV10": 0.3, "HSE06-D3(BJ)": 0.25, "rev-vdW-DF2": 0.26, "RPBE": 0.27}, "agreement": "The slab's 3 methods with dispersion agree on the sign, and span 0.05 eV, or 17% of r²SCAN+rVV10's value. RPBE, without dispersion, has the same sign as r²SCAN+rVV10.", "zero_point_term_to_add_eV": {"r²SCAN+rVV10": -0.04}}, {"quantity": "reaction energy before anything leaves", "definition": "The energy of the path's end less that of the reactants apart.", "eV": {"r²SCAN+rVV10": -0.84, "HSE06-D3(BJ)": -0.75, "rev-vdW-DF2": -0.71, "RPBE": -0.07}, "agreement": "The slab's 3 methods with dispersion agree on the sign, and span 0.13 eV, or 15% of r²SCAN+rVV10's value. RPBE, without dispersion, has the same sign as r²SCAN+rVV10.", "zero_point_term_to_add_eV": {"r²SCAN+rVV10": 0.09}}, {"quantity": "desorption energy of what leaves", "definition": "The energy of the products apart less that of the path's end. It includes the surface's relaxation afterwards, and no barrier to it was searched for.", "eV": {"r²SCAN+rVV10": 1.14, "HSE06-D3(BJ)": 1.0, "rev-vdW-DF2": 0.97, "RPBE": 0.34}, "agreement": "The slab's 3 methods with dispersion agree on the sign, and span 0.17 eV, or 15% of r²SCAN+rVV10's value. RPBE, without dispersion, has the same sign as r²SCAN+rVV10.", "zero_point_term_to_add_eV": {"r²SCAN+rVV10": -0.13}}], "rate_constants": {"about": "log₁₀ of rates in s⁻¹ over one saddle at one site, by harmonic transition-state theory. Each takes its method's energies, and r²SCAN+rVV10's quantum vibrations of the atoms that the zero-point terms cover, with those under 50 cm⁻¹ raised to that. The spread is that of the methods with dispersion. It isn't the whole error, since tunnelling, other paths, anharmonic motion and the other atoms' entropy are left out. None is given where a barrier is too low for the theory, or from a molecule that the method binds by under 3kT. They haven't been checked against measurements, and aren't rates of growth or etching.", "tables": [{"of": "From the gas over saddle 2. It's for a free site and an ideal gas at 1 Torr, and holds while adsorbed molecules mostly desorb again. None is given where they would mostly fill the site. The products lie above this saddle, so the whole step can be far slower.", "rates": [{"celsius": 200, "log10_per_second": {"r²SCAN+rVV10": 3.5, "HSE06-D3(BJ)": 1.7, "rev-vdW-DF2": 2.1, "RPBE": -5.6}, "spread_in_decades": 1.8}, {"celsius": 300, "log10_per_second": {"r²SCAN+rVV10": 3.2, "HSE06-D3(BJ)": 1.6, "rev-vdW-DF2": 2.0, "RPBE": -4.4}, "spread_in_decades": 1.6}, {"celsius": 400, "log10_per_second": {"r²SCAN+rVV10": 2.9, "HSE06-D3(BJ)": 1.6, "rev-vdW-DF2": 1.9, "RPBE": -3.5}, "spread_in_decades": 1.3}]}, {"of": "From the adsorbed complex over saddle 2. The molecule can desorb instead, so this doesn't rank gases by how readily they react. The products lie above this saddle, so the whole step can be far slower.", "rates": [{"celsius": 100, "log10_per_second": {"r²SCAN+rVV10": 1.9, "HSE06-D3(BJ)": 1.0, "rev-vdW-DF2": 1.8, "RPBE": -1.1}, "spread_in_decades": 0.9}, {"celsius": 200, "log10_per_second": {"r²SCAN+rVV10": 4.1, "HSE06-D3(BJ)": 3.4, "rev-vdW-DF2": 3.9, "RPBE": 1.7}, "spread_in_decades": 0.7}, {"celsius": 300, "log10_per_second": {"r²SCAN+rVV10": 5.5, "HSE06-D3(BJ)": 4.9, "rev-vdW-DF2": 5.4, "RPBE": 3.5}, "spread_in_decades": 0.6}, {"celsius": 400, "log10_per_second": {"r²SCAN+rVV10": 6.5, "HSE06-D3(BJ)": 6.0, "rev-vdW-DF2": 6.4, "RPBE": 4.8}, "spread_in_decades": 0.5}]}, {"of": "Backwards from the path's end over saddle 2. The molecule can desorb instead, so this doesn't rank gases by how readily they react.", "rates": [{"celsius": 100, "log10_per_second": {"r²SCAN+rVV10": 4.8, "HSE06-D3(BJ)": 3.6, "rev-vdW-DF2": 4.8, "RPBE": 3.6}, "spread_in_decades": 1.2}, {"celsius": 200, "log10_per_second": {"r²SCAN+rVV10": 6.5, "HSE06-D3(BJ)": 5.6, "rev-vdW-DF2": 6.5, "RPBE": 5.6}, "spread_in_decades": 0.9}, {"celsius": 300, "log10_per_second": {"r²SCAN+rVV10": 7.5, "HSE06-D3(BJ)": 6.8, "rev-vdW-DF2": 7.6, "RPBE": 6.8}, "spread_in_decades": 0.8}, {"celsius": 400, "log10_per_second": {"r²SCAN+rVV10": 8.3, "HSE06-D3(BJ)": 7.7, "rev-vdW-DF2": 8.3, "RPBE": 7.7}, "spread_in_decades": 0.6}]}]}, "notes": ["A separate search over sites and conformers found no product of this equation alone that lies more than 0.05 eV below this path's.", "HSE06-D3(BJ)'s exact exchange is on VASP's coarser grid (PRECFOCK = Fast). "], "states": {"about": "All of these are r²SCAN+rVV10's, unless a key names another method. An atom's number is its place in the cell, and a bonded neighbour is any atom within about 1.3 times the sum of the covalent radii, which at a saddle can be a mere contact. Energies count from the surface before the step, with any arriving gas far away. An imaginary wavenumber is from DFT's curvature along a direction that the optimiser's model gave, so its size is roughly a lower limit. Stiff vibrations are the harmonic ones above 1300 cm⁻¹, of the atoms around the reacting bonds alone. A slab's gap and edges are those of the whole thin slab at its k-points, surface states and underside included, so they aren't the material's own. Where a molecule has no bound empty level, its LUMO is a state of its box. The dipole is the whole cell's, and is positive where its positive end is on top. Bader's charges are from VASP's smooth valence density, in basins that critic2 found, and in tests lay up to 0.23 e from those of our DFT code (about 6% of Si's, and 10% of H's). ", "in_order": [{"state": "the surface before the step", "is": "a minimum", "lengths_Å": {"Ga81–O66": 1.79}, "stiff_vibrations_per_cm": [3694], "bonded_neighbours_Å": {"O66": "H102 0.97, Ga81 1.79", "Ga81": "O66 1.79, O79 1.86, O67 1.87, O69 1.91"}, "bader_charges_e": {"O66": -1.27, "Ga81": 1.87}, "gap_eV": {"r²SCAN+rVV10": 1.87, "HSE06-D3(BJ)": 3.01}, "band_edges_from_the_vacuum_eV": {"r²SCAN+rVV10": {"highest_filled": -5.86, "lowest_empty": -3.99}, "HSE06-D3(BJ)": {"highest_filled": -6.69, "lowest_empty": -3.68}}, "dipole_e_Å": -0.34}, {"state": "the arriving gas", "is": "a molecule of NH₃", "lengths_Å": {"N106–H107": 1.01}, "stiff_vibrations_per_cm": [1663, 1665, 3449, 3570, 3574], "bonded_neighbours_Å": {"N106": "H108 1.01, H107 1.01, H109 1.01", "H107": "N106 1.01"}, "bader_charges_e": {"N106": -1.23, "H107": 0.41}, "homo_lumo_gap_eV": {"r²SCAN+rVV10": 6.21, "HSE06-D3(BJ)": 6.75}}, {"state": "the adsorbed complex", "is": "a minimum off the path, the lowest that was found with the gas whole, which may lie at another site", "energy_eV": -1.06, "lengths_Å": {"N106–H107": 1.03, "N106–Ga70": 2.11, "H107–O66": 1.86}, "stiff_vibrations_per_cm": [1623, 1661, 3253, 3487, 3559, 3799], "bonded_neighbours_Å": {"O66": "H102 0.96, Ga81 1.82", "Ga70": "O79 1.87, O77 1.92, O74 1.94, O56 1.97, N106 2.11", "N106": "H109 1.01, H108 1.02, H107 1.03, Ga70 2.11", "H107": "N106 1.03"}, "bader_charges_e": {"O66": -1.29, "Ga70": 1.92, "N106": -1.33, "H107": 0.53, "sum over the atoms from the gas": 0.12}, "gap_eV": {"r²SCAN+rVV10": 1.82, "HSE06-D3(BJ)": 2.96}, "dipole_e_Å": -0.04, "other_bonds_since_the_reactants": "Ga70–N106 formed"}, {"state": "the path's start", "is": "a minimum", "energy_eV": -0.61, "lengths_Å": {"H107–O66": 2.8, "Ga81–N106": 3.74, "N106–H107": 1.02, "Ga81–O66": 1.8}}, {"state": "saddle 1", "is": "a saddle", "energy_eV": -0.4, "lengths_Å": {"H107–O66": 2.38, "Ga81–N106": 2.84, "N106–H107": 1.02, "Ga81–O66": 1.81}, "angles_deg": {"N106–H107–O66": 113, "Ga81–O66–H107": 82, "H107–N106–Ga81": 77, "O66–Ga81–N106": 75}, "stiff_vibrations_per_cm": [1642, 1684, 3368, 3502, 3545, 3783], "bonded_neighbours_Å": {"O66": "H102 0.96, Ga81 1.81", "Ga81": "O66 1.81, O67 1.86, O79 1.89, O69 1.90", "N106": "H108 1.02, H107 1.02, H109 1.02", "H107": "N106 1.02"}, "bader_charges_e": {"O66": -1.26, "Ga81": 1.89, "N106": -1.29, "H107": 0.44}, "gap_eV": {"r²SCAN+rVV10": 1.87, "HSE06-D3(BJ)": 3.0}, "dipole_e_Å": -0.09}, {"state": "intermediate 1", "is": "a minimum", "energy_eV": -0.79, "lengths_Å": {"H107–O66": 2.57, "Ga81–N106": 2.08, "N106–H107": 1.01, "Ga81–O66": 1.87}}, {"state": "saddle 2", "is": "a saddle", "energy_eV": -0.3, "lengths_Å": {"H107–O66": 2.09, "Ga81–N106": 1.99, "N106–H107": 1.02, "Ga81–O66": 2.46}, "angles_deg": {"N106–H107–O66": 116, "Ga81–O66–H107": 64, "H107–N106–Ga81": 103, "O66–Ga81–N106": 74}, "stiff_vibrations_per_cm": [1585, 1667, 3120, 3393, 3552, 3703], "bonded_neighbours_Å": {"O66": "H102 0.97, Ga65 2.10", "Ga81": "O79 1.81, O67 1.85, O69 1.99, N106 1.99", "N106": "H108 1.01, H107 1.02, H109 1.04, Ga81 1.99", "H107": "N106 1.02"}, "bader_charges_e": {"O66": -1.32, "Ga81": 1.87, "N106": -1.36, "H107": 0.51}, "gap_eV": {"r²SCAN+rVV10": 1.92, "HSE06-D3(BJ)": 3.05}, "dipole_e_Å": 0.35, "other_bonds_since_the_reactants": "Ga65–O66 formed"}, {"state": "the path's end", "is": "a minimum", "energy_eV": -0.84, "lengths_Å": {"H107–O66": 1.03, "Ga81–N106": 1.87, "N106–H107": 1.64, "Ga81–O66": 3.65}, "stiff_vibrations_per_cm": [1559, 1654, 2613, 3420, 3545, 3708], "bonded_neighbours_Å": {"O66": "H102 0.97, H107 1.03, Ga65 2.17", "Ga81": "O67 1.85, O79 1.86, O69 1.89, N106 1.87", "N106": "H108 1.01, H109 1.02, Ga81 1.87", "H107": "O66 1.03"}, "bader_charges_e": {"O66": -1.34, "Ga81": 1.81, "N106": -1.41, "H107": 0.65}, "gap_eV": {"r²SCAN+rVV10": 1.84, "HSE06-D3(BJ)": 2.97}, "dipole_e_Å": -0.05, "other_bonds_since_the_reactants": "Ga65–O66 formed"}, {"state": "the surface after the step", "is": "a minimum", "lengths_Å": {"Ga81–N106": 1.84}, "stiff_vibrations_per_cm": [1559, 3461, 3566], "bonded_neighbours_Å": {"Ga81": "N106 1.84, O67 1.87, O79 1.87, O69 1.92", "N106": "H108 1.01, H109 1.02, Ga81 1.84"}, "bader_charges_e": {"Ga81": 1.8, "N106": -1.41}, "gap_eV": {"r²SCAN+rVV10": 1.87, "HSE06-D3(BJ)": 3.0}, "band_edges_from_the_vacuum_eV": {"r²SCAN+rVV10": {"highest_filled": -5.57, "lowest_empty": -3.7}, "HSE06-D3(BJ)": {"highest_filled": -6.38, "lowest_empty": -3.38}}, "dipole_e_Å": -0.15}, {"state": "the leaving gas", "is": "a molecule of H₂O", "lengths_Å": {"H107–O66": 0.96}, "stiff_vibrations_per_cm": [1634, 3778, 3882], "bonded_neighbours_Å": {"O66": "H107 0.96, H102 0.96", "H107": "O66 0.96"}, "bader_charges_e": {"O66": -1.22, "H107": 0.61}, "homo_lumo_gap_eV": {"r²SCAN+rVV10": 7.2, "HSE06-D3(BJ)": 7.95}}]}, "structures": {"about": "Positions in Å of the reacting groups and the atoms that hold them, with the vacuum along +z. The slab is periodic in its plane, so two bonded atoms may be printed a cell apart. The minima and saddles are r²SCAN+rVV10's.", "the path's start": "Ga65 4.73 3.24 14.78; O66 7.21 6.03 17.79; O67 8.34 7.97 15.65; O69 10.34 6.69 16.99; O79 9.12 4.96 15.58; Ga81 8.51 6.40 16.60; H102 6.55 6.73 17.78; N106 8.08 9.12 19.12; H107 8.25 8.13 19.31; H108 7.93 9.57 20.02; H109 7.19 9.16 18.61", "saddle 1": "Ga65 4.74 3.25 14.78; O66 6.99 5.70 17.38; O67 8.33 7.94 15.57; O69 10.30 6.67 16.99; O79 9.14 4.98 15.52; Ga81 8.47 6.39 16.58; H102 6.30 6.37 17.40; N106 8.02 8.03 18.85; H107 7.68 7.12 19.16; H108 8.48 8.46 19.64; H109 7.19 8.58 18.61", "saddle 2": "Ga65 5.01 3.61 14.96; O66 6.01 5.20 15.89; O67 8.23 7.69 15.27; O69 10.08 6.56 16.91; O79 9.10 4.69 15.65; Ga81 8.24 6.16 16.29; H102 5.67 5.91 15.32; N106 7.23 6.39 17.98; H107 6.43 5.77 17.85; H108 7.75 6.19 18.83; H109 6.87 7.37 17.99", "the path's end": "Ga65 4.76 3.36 14.91; O66 5.12 5.18 16.03; O67 8.39 7.88 15.52; O69 10.35 6.66 17.01; O79 9.13 4.90 15.62; Ga81 8.53 6.37 16.58; H102 5.12 5.80 15.29; N106 7.02 6.10 17.65; H107 5.87 5.46 16.67; H108 7.18 5.53 18.48; H109 6.64 6.99 17.95"}, "notes_on_the_results": {"doubts": ["The path's start lies 0.45 eV above the adsorbed complex. No path up to it was converged, so a higher saddle may lie there. Or a much easier way may start from that complex.", "In the adsorbed complex, from which the barrier counts, the gas is bonded to Ga70 and not to the reacting site. It binds there by 1.06 eV in r²SCAN+rVV10, so much of that value may be its release, and not the reaction's own barrier."]}, "run_times": ["search for the step's paths with the learned potential PET-MAD and D3(BJ) (109 atoms): 5,255 s on 16 vCPUs (AMD EPYC).", "first guesses at the step's saddles with the learned potential PET-MAD and D3(BJ) (109 atoms): 390 s on 16 vCPUs (AMD EPYC).", "searches for saddles and their ends with a learned potential, and not DFT, 3 runs (109 atoms): 23 to 418 s each on one shared H100.", "turning groups about their bonds, with no energies: 4 s on 4 vCPUs (AMD EPYC).", "relaxations with a learned potential, and not DFT, 2 runs (106 to 109 atoms): 22 to 28 s each on one shared H100.", "checks of the proposed structures with the learned potential PET-MAD and D3(BJ), 2 runs (109 atoms): 30 to 476 s each on 8 vCPUs (AMD EPYC).", "r²SCAN+rVV10 relaxation in VASP, with the learned potential PET-MAD choosing the steps, 11 runs (105 to 109 atoms): 730 to 3,663 s each on 32 vCPUs (AMD EPYC, Intel Xeon).", "r²SCAN+rVV10 single point in VASP, after a rough start in RPBE, 16 runs (105 to 109 atoms): 542 to 1,027 s each on 32 vCPUs (AMD EPYC, Intel Xeon).", "r²SCAN+rVV10 relaxation of a molecule in VASP, with the learned potential PET-MAD choosing the steps, 2 runs (3 to 4 atoms): 101 to 134 s each on 8 vCPUs (AMD EPYC).", "r²SCAN+rVV10 single point of a molecule in VASP, after a rough start in RPBE, 2 runs (3 to 4 atoms): 96 to 120 s each on 8 vCPUs (AMD EPYC).", "r²SCAN+rVV10 search for saddles and their ends in VASP, with the learned potential PET-MAD choosing the steps (109 atoms): 47,101 s on 32 vCPUs (AMD EPYC).", "search for the lowest product with the learned potential PET-MAD and D3(BJ) (109 atoms): 651 s on 16 vCPUs (AMD EPYC).", "rev-vdW-DF2 single point of a molecule in VASP, after a rough start in RPBE, 2 runs (3 to 4 atoms): 33 to 39 s each on 8 vCPUs (AMD EPYC, Intel Xeon).", "RPBE single point of a molecule in VASP, after a rough start in RPBE, 2 runs (3 to 4 atoms): 15 to 19 s each on 8 vCPUs (AMD EPYC, Intel Xeon).", "HSE06-D3(BJ) single point of a molecule in VASP, after a rough start in RPBE, 2 runs (3 to 4 atoms): 26 to 35 s each on 8 vCPUs (AMD EPYC, Intel Xeon).", "rev-vdW-DF2 single point in VASP, after a rough start in RPBE, 6 runs (105 to 109 atoms): 564 to 934 s each on 16 vCPUs (AMD EPYC, Intel Xeon).", "RPBE single point in VASP, after a rough start in RPBE, 6 runs (105 to 109 atoms): 329 to 589 s each on 16 vCPUs (AMD EPYC).", "HSE06-D3(BJ) single point in VASP, after a rough start in RPBE, 6 runs (105 to 109 atoms): 1,076 to 1,838 s each on 32 vCPUs (AMD EPYC, Intel Xeon).", "r²SCAN+rVV10 force constants by finite differences in VASP, 6 runs (105 to 109 atoms): 5,266 to 13,050 s each on 32 vCPUs (AMD EPYC, Intel Xeon).", "r²SCAN+rVV10 force constants by finite differences in VASP, 2 runs (3 to 4 atoms): 539 to 578 s each on 8 vCPUs (AMD EPYC, Intel Xeon)."]}